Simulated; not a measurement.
{"formula": "Y2FeIrGa4", "space_group": "Amm2", "property": "Mössbauer parameters", "of": {"nucleus": "193Ir"}, "method": {"name": "r²SCAN", "program": "dft", "known_error": "These runs use the DFT code's usual PAW data, as the ground state did."}, "notes": ["The hyperfine field rests on the calculated magnetic order, leaves out its orbital and dipolar parts, which can be as large, and isn't given as a value. It has hardly been tested at this nucleus, and may be several times off.", "Spin–orbit coupling is left out, which can move the gradients at and beside Ir. In our tests it moved some heavy elements' by next to nothing, and Bi's in Bi₂Se₃ by over half.", "The gradients are those of the magnetic state, whose order, uneven filling of the orbitals or slight distortion can give a site a gradient or an asymmetry that the structure's symmetry forbids.", "The remaining notes are on the crystal's structure and ground state.", "r²SCAN puts the magnetic metals Cr, Fe and Co too low in energy beside many of their compounds, so one that has been made can seem unstable, most of all where that element is among its competing phases.", "r²SCAN can give a metal moments that are too large, or that the real one lacks, and can choose the wrong order."], "structure": {"cell": {"a": 6.619, "b": 4.238, "c": 10.286}, "sites": [["Y", "2a", 0, 0, 0], ["Y", "2b", 0.5, 0, 0.1605], ["Fe", "2a", 0, 0, 0.2871], ["Ir", "2b", 0.5, 0, 0.876], ["Ga", "4c", 0.1919, 0, 0.7154], ["Ga", "4c", 0.3025, 0, 0.4455]], "relaxed_in": "r²SCAN", "starting_structure": "a calculated one from the Open Quantum Materials Database"}, "values": {"sites": {"Ir": {"isomer_shift_mm_per_s": 0.21, "quadrupole_splitting_mm_per_s": 2.24, "Vzz_1e21_V_per_m2": 13.6, "asymmetry": 0.63, "Vzz_axis": "along a", "contact_hyperfine_field_T": null}}}, "ground_state": {"method": "r²SCAN", "program": "dft", "energy_above_hull_meV_per_atom": 94, "magnetic_order": "antiferromagnetic"}, "notes_on_the_results": {"notes": ["The parameters are for atoms at rest. Velocities are for the γ ray of 73 keV. The splitting has the sign of eQVzz, for the ground level's tabulated quadrupole moment Q of +751 mb (Stone, IAEA, INDC(NDS)-0833, 2021).", "At Ir the calculation gives a contact hyperfine field of zero.", "By Löwdin's projections in the DFT code, Ir's d orbitals hold 8.10 electrons, and dxy + dx²−y² − (dxz + dyz)/2 − dz² is +0.08, with z along the axis of Vzz. These counts move charge from anions to cations, so they compare only between sites with like neighbours, and to about 0.03 electron. A positive imbalance makes Vzz more positive, but uneven p orbitals, which aren't counted, often outweigh it.", "The isomer shift is against Ir metal, from the density at the nucleus by a straight line that is fitted to the measured shifts of 7 sites. So few sites make the known error itself unsure, and five of them are complex ions, which we calculated in salts of our own choice."]}, "run_times": {"this_property": ["r²SCAN single point with electric field gradients (16 atoms, 768 k-points, spin-polarised): 3.6 min on 16 vCPUs (Intel Xeon).", "r²SCAN single point with electric field gradients on a coarser k-mesh as a check (16 atoms, 324 k-points, spin-polarised): 2.2 min on 16 vCPUs (Intel Xeon).", "r²SCAN single point (16 atoms, 300 k-points, spin-polarised): 97 s on 16 vCPUs (AMD EPYC).", "Together these used 2.0 vCPU-hours."]}}